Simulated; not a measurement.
{"material": "amorphous Si₅₂Ca₂₉P₁₁B₈ oxide", "nominal_atomic_percent": {"B": 2.94, "Ca": 10.64, "O": 63.3, "P": 4.04, "Si": 19.08}, "how_its_cells_were_made": "The learned potential PET-MAD-S 1.6 cooled 6 melts of about 100 atoms (starting temperature 3800 to 4400 K) at 100 to 120 K/ps, with its pressure corrected to DFT's, to 45% of their starting temperature, and then to 300 K in a few ps. VASP, in r²SCAN+rVV10 without spin, then relaxed each glass's atoms and volume at 0 K. Springs kept the hot anions from pairing. So fast a quench leaves more disorder than a real glass has, and the composition may really crystallise or unmix.", "cell": "Number 1 of 6. One cell's values scatter about the glass's.", "atoms_in_the_cell": {"B": 2, "Ca": 11, "O": 62, "P": 4, "Si": 19}, "structure": {"method": "A learned potential's quench, last relaxed in r²SCAN+rVV10 by our DFT code.", "cubic_cell_side_angstrom": 10.995, "positions_angstrom": {"B": [[10.42, 8.8, 4.36], [7.01, 6.62, 7.66]], "Ca": [[7.27, 7.26, 0.11], [9.75, 9.43, 0.89], [10.9, 9.63, 7.71], [4.95, 10.54, 7.6], [1.74, 7.92, 0.71], [7.03, 4.9, 4.92], [4.59, 3.31, 7.46], [1.72, 2.96, 5.13], [10.8, 5.34, 6.26], [3.53, 5.51, 2.22], [4.17, 7.08, 6.31]], "O": [[3.38, 4.77, 5.99], [5.96, 1.41, 7.21], [10.74, 0.9, 0.88], [5.57, 8.63, 10.3], [6.2, 6.04, 6.78], [7.0, 4.33, 10.95], [3.3, 3.72, 3.73], [7.41, 4.6, 2.37], [5.75, 6.05, 1.23], [2.62, 2.22, 7.22], [3.0, 10.02, 3.33], [5.16, 3.63, 1.6], [10.65, 3.01, 5.98], [4.63, 4.83, 9.06], [1.11, 7.37, 7.0], [2.18, 5.81, 8.64], [0.61, 9.65, 4.56], [8.86, 6.06, 5.59], [8.55, 0.73, 2.3], [10.74, 6.09, 8.57], [5.33, 3.41, 5.27], [1.3, 2.93, 1.32], [3.14, 9.52, 10.47], [9.7, 8.67, 5.7], [3.3, 7.82, 4.43], [9.33, 3.1, 1.36], [0.73, 5.06, 4.34], [2.47, 0.68, 0.77], [8.5, 1.15, 8.09], [7.33, 7.96, 4.67], [7.1, 6.12, 9.0], [0.82, 9.56, 1.86], [10.7, 7.52, 3.79], [2.77, 4.61, 10.96], [1.51, 2.65, 9.65], [6.85, 10.68, 9.45], [1.09, 0.29, 8.33], [8.44, 1.25, 10.72], [5.07, 0.01, 0.33], [7.86, 7.68, 7.35], [8.96, 3.43, 3.96], [3.49, 0.89, 9.33], [4.93, 5.59, 4.14], [7.19, 10.58, 4.3], [9.5, 9.59, 3.41], [9.49, 6.85, 10.85], [9.03, 4.5, 9.46], [9.38, 0.94, 4.79], [4.01, 8.42, 8.18], [7.46, 9.47, 0.76], [3.58, 6.96, 10.43], [1.06, 8.01, 9.46], [9.49, 10.07, 9.54], [8.02, 2.82, 6.16], [3.61, 7.98, 1.94], [5.3, 9.05, 3.34], [0.23, 4.76, 10.74], [1.36, 6.27, 2.07], [6.94, 3.39, 8.42], [9.88, 5.46, 2.48], [5.44, 9.27, 5.94], [1.22, 0.87, 3.09]], "P": [[4.23, 4.35, 4.76], [6.22, 4.61, 1.29], [1.09, 6.91, 8.43], [3.78, 8.65, 3.28]], "Si": [[9.0, 4.16, 2.52], [1.42, 3.69, 10.88], [8.42, 0.23, 9.43], [7.35, 2.1, 7.45], [1.36, 10.19, 3.24], [3.54, 0.08, 10.75], [2.07, 1.51, 8.55], [10.06, 5.61, 10.04], [0.26, 6.1, 3.21], [7.42, 4.56, 9.4], [1.2, 1.33, 1.51], [8.65, 10.93, 3.74], [4.06, 8.36, 9.75], [6.31, 9.24, 4.63], [3.41, 5.48, 9.74], [9.24, 1.53, 1.08], [8.46, 7.59, 5.8], [6.28, 10.02, 10.85], [9.35, 2.5, 5.26]]}}, "density": {"method": "The volume that VASP's r²SCAN+rVV10 gave after the learned potential's quench.", "known_error": "It was 4% from the measured density (root mean square) in 45 oxide glasses and dense films.", "g_per_cm3": 2.64}, "thermal_conductivity": {"method": "Calculated by the harmonic theory of Allen and Feldman, in r²SCAN+rVV10 without spin, by our plane-wave PAW DFT code. That relaxed the cell's atoms again at its volume, to 0.003 eV/Å, and found its force constants by perturbation theory, at 500 eV and Γ. They were interpolated to 4×4×4 wavevectors, with the long-ranged forces of the Born charges. A mode's diffusivity sums its couplings to the others by the heat flux, and we gave that sum's delta function a Gaussian's standard deviation of 1.4 meV, which is four spacings of the lower half of the modes. The modes have Bose–Einstein statistics, and the structure is frozen at every temperature. Anharmonicity, the long free paths of sound waves, any electrons' heat and a film's interfaces are left out.", "known_error": "It usually reads low, and it failed its check on films. For about 55 bulk oxide glasses at room temperature, it gave a median 0.8 of the measured value, and 0.65 to 1.1 for eight in ten. About a quarter of those were measured as diffusivities, which we multiplied by our own heat capacities. For 19 oxide and nitride films the median was 0.8 too, but that range was 0.5 to 1.6, and it predicted the changes between one laboratory's films no better than assuming none. In–Zn and In–Ga–Zn oxides read 0.45 to 0.75, and no oxide of Hf or Zr could be checked. Other temperatures are nearly unchecked, and the cold values can be much lower still, as Si₃N₄'s was at 100 K.", "at_300_k_w_per_m_k": 0.772, "along_x_y_and_z_at_300_k_w_per_m_k": [0.867, 0.783, 0.665], "by_temperature_w_per_m_k": {"100 K": 0.411, "150 K": 0.554, "200 K": 0.651, "250 K": 0.72, "300 K": 0.772, "400 K": 0.844, "500 K": 0.891, "600 K": 0.921}}, "dielectric_response": {"method": "Perturbation theory in r²SCAN+rVV10 by our DFT code, on a shifted 2×2×2 mesh, with the ions' part from the harmonic modes at Γ. One soft mode can dominate that part in a cell.", "known_error": "These weren't themselves checked against measurements. In 356 oxide cells both constants were a median 2% above those of a method in VASP, whose static constant erred by about 25% against measured oxides. That one was 1.6 to 1.8 times too high for five of nine films with much La or Zr, and only 0.4 to 0.6 of the four highest measured constants, those of Nb₂O₅, SrTa₂O₆, LaLuO₃ and a bismuth borate.", "electronic_dielectric_constant": 2.48, "static_dielectric_constant": 7.25, "mean_born_charges_e": {"B": 2.32, "Ca": 2.35, "O": -1.68, "P": 3.2, "Si": 3.21}}, "run_times": ["r²SCAN+rVV10 relaxation, perturbation theory with a field and Allen–Feldman sums in our DFT code (98 atoms): 519 s on 16 vCPUs (AMD EPYC)."]}